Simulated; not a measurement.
{"material": "CoAl(110) on ReB₂(11−20) (rhenium diboride structure)", "family": "metal films on borides", "design": {"metal": "CoAl(110)", "substrate": "ReB2(11-20)"}, "interface": "CoAl(110) on ReB₂(11−20) (rhenium diboride structure)", "metal_structure": "caesium chloride", "model": "A clean film on a clean face, at 0 K. It is strained to a common cell with at least six of its atoms to a layer, and never to a smaller one or a multiple of that, even where the two lattices match, so it usually meets the face at many different sites. The work of adhesion is the work to part them, or twice the metal's surface energy if that is less. The contact angle follows from it by the Young–Dupré equation.", "method": "r²SCAN+rVV10 with PAW at 450 eV, in the DFT code. The learned potential PET-MAD searched for the face's reconstruction and the film's placing, and DFT relaxed the lowest that it found, with the ceramic's lower half held and the film's outer layers rigid. There is no dipole correction. Each material's crystal and surface energy, and an insulator's band edges, were calculated once beforehand, and aren't among this design's timed runs.", "check_against_measurements": {"summary": "The work of adhesion was compared with published wetting, mostly read at second hand (Samsonov 1973, Passerone 2006 and 2007, and others). Nearly all is of liquid drops, whose works were divided by 0.78, the median ratio of the liquids' measured tensions to the calculated surface energies. On 18 pairs, changes were 1.21 J/m² off, against 1.36 for predicting none. All 18 were calculated to wet fully, though 13 were measured at over 90°, perhaps on oxidised faces. Each value is then twice the metal's surface energy, whatever the substrate. With one disputed pair, Cu on TiB₂, the method is no better than predicting no change. The height is unchecked. Those pairs are all on TiB₂, ZrB₂ and HfB₂, so the other borides are unchecked, as are films of Sb, Bi and compounds.", "properties": {"work of adhesion": {"bar": "missed, with an error in a change of 1.21 J/m² where at most 0.45 was allowed, and 55% of signs right where 80% were needed", "least_change_taken_as_resolved": "1.3 J/m²"}}}, "warnings": ["The film is perfectly ordered, and none of its elements is let gather at a face. Its contact angle is only formal."], "work_of_adhesion_J_per_m2": 4.47, "work_to_part_J_per_m2": 4.47, "work_to_part_before_sides_relax_J_per_m2": 5.66, "work_to_part_by_PET_MAD_J_per_m2": 3.92, "given_back_as_sides_relax_J_per_m2": {"film": 0.96, "ceramic": 0.23}, "contact_angle_degrees": 48, "metal_surface_energy_J_per_m2": 2.67, "ceramic_surface_energy_mean_of_both_faces_J_per_m2": 4.25, "first_layer_above_highest_ceramic_atom_angstrom": 1.81, "first_layer_to_nearest_ceramic_atom": {"Al–Re": {"least_angstrom": 2.4, "mean_angstrom": 2.56, "film_atoms": 10, "film_atoms_near_the_least": 8, "near_means_within_angstrom": 0.35}, "Al–B": {"least_angstrom": 2.23, "mean_angstrom": 2.58, "film_atoms": 10, "film_atoms_near_the_least": 6, "near_means_within_angstrom": 0.35}, "Co–Re": {"least_angstrom": 2.67, "mean_angstrom": 2.83, "film_atoms": 10, "film_atoms_near_the_least": 8, "near_means_within_angstrom": 0.35}, "Co–B": {"least_angstrom": 2.01, "mean_angstrom": 2.08, "film_atoms": 10, "film_atoms_near_the_least": 10, "near_means_within_angstrom": 0.35}}, "in_the_top_angstrom_of_a_cell_of_the_bare_face": "4 B and 2 Re", "area_angstrom2": 112.3, "film_principal_strains": [0.0468, -0.0449], "angle_as_laid_between_film_shortest_in_plane_bond_and_face_shortest_repeat_degrees": 0.0, "k_mesh": [5, 1, 1], "crystals": ["ReB₂ is indexed in P63/mmc, with a = 2.897 Å, c = 7.457 Å, as DFT relaxed it. It started from the Crystallography Open Database's entry 2310090, which PET-MAD relaxed first.", "CoAl is indexed in Pm-3m, with a = 2.818 Å, as DFT relaxed it. It started from the Materials Project's entry mp-284, which PET-MAD relaxed first."], "structure_relaxed_by_PET_MAD": {"cell_angstrom": [[5.018, 0.0, 0.0], [0.0, 22.371, 0.0], [0.0, 0.0, 26.149]], "elements": ["Re", "Re", "Re", "B", "B", "B", "B", "B", "B", "Re", "Re", "Re", "B", "B", "B", "B", "B", "B", "Re", "Re", "Re", "B", "B", "B", "B", "B", "B", "Re", "Re", "Re", "B", "B", "B", "B", "B", "B", "Re", "Re", "Re", "Re", "Re", "Re", "B", "B", "B", "B", "B", "B", "B", "B", "B", "B", "B", "B", "Re", "Re", "Re", "Re", "Re", "Re", "B", "B", "B", "B", "B", "B", "B", "B", "B", "B", "B", "B", "Re", "Re", "Re", "Re", "Re", "Re", "B", "B", "B", "B", "B", "B", "B", "B", "B", "B", "B", "B", "Re", "Re", "Re", "B", "B", "B", "B", "B", "B", "Re", "Re", "Re", "B", "B", "B", "B", "B", "B", "Al", "Al", "Al", "Al", "Al", "Al", "Al", "Al", "Al", "Al", "Co", "Co", "Co", "Co", "Co", "Co", "Co", "Co", "Co", "Co", "Al", "Al", "Al", "Al", "Al", "Al", "Al", "Al", "Al", "Al", "Co", "Co", "Co", "Co", "Co", "Co", "Co", "Co", "Co", "Co", "Al", "Al", "Al", "Al", "Al", "Al", "Al", "Al", "Al", "Al", "Co", "Co", "Co", "Co", "Co", "Co", "Co", "Co", "Co", "Co", "Al", "Al", "Al", "Al", "Al", "Al", "Al", "Al", "Al", "Al", "Co", "Co", "Co", "Co", "Co", "Co", "Co", "Co", "Co", "Co"], "positions_angstrom": [[0.723, 1.864, 5.593], [0.723, 9.321, 5.593], [0.723, 16.778, 5.593], [0.785, 4.031, 5.5], [0.785, 11.488, 5.5], [0.785, 18.945, 5.5], [0.784, 7.153, 5.502], [0.784, 14.61, 5.502], [0.784, 22.067, 5.502], [4.294, 5.593, 5.593], [4.294, 13.05, 5.593], [4.294, 20.506, 5.593], [4.233, 3.425, 5.503], [4.233, 10.882, 5.503], [4.233, 18.339, 5.503], [4.232, 0.302, 5.501], [4.232, 7.759, 5.501], [4.232, 15.216, 5.501], [3.34, 1.864, 6.836], [3.34, 9.321, 6.836], [3.34, 16.778, 6.836], [3.321, 4.088, 6.856], [3.321, 11.545, 6.856], [3.321, 19.002, 6.856], [3.321, 7.097, 6.856], [3.321, 14.554, 6.856], [3.321, 22.011, 6.856], [1.677, 5.592, 6.836], [1.677, 13.049, 6.836], [1.677, 20.506, 6.836], [1.696, 3.369, 6.855], [1.696, 10.826, 6.855], [1.696, 18.282, 6.855], [1.696, 0.36, 6.855], [1.696, 7.816, 6.855], [1.696, 15.273, 6.855], [4.182, 5.593, 8.323], [4.182, 13.05, 8.323], [4.182, 20.507, 8.323], [0.836, 1.864, 8.323], [0.836, 9.321, 8.323], [0.836, 16.778, 8.323], [4.182, 3.37, 8.323], [4.182, 10.827, 8.323], [4.182, 18.284, 8.323], [0.836, 4.087, 8.323], [0.836, 11.544, 8.323], [0.836, 19.001, 8.323], [0.836, 7.098, 8.323], [0.836, 14.555, 8.323], [0.836, 22.012, 8.323], [4.182, 0.358, 8.323], [4.182, 7.815, 8.323], [4.182, 15.272, 8.323], [1.685, 5.592, 9.748], [1.683, 13.049, 9.751], [1.662, 20.507, 9.749], [3.334, 1.862, 9.748], [3.357, 9.318, 9.749], [3.335, 16.776, 9.751], [1.67, 3.372, 9.762], [1.68, 10.824, 9.762], [1.662, 18.285, 9.765], [3.348, 4.085, 9.762], [3.354, 11.542, 9.764], [3.337, 19.003, 9.761], [3.363, 7.097, 9.77], [3.351, 14.557, 9.78], [3.334, 22.013, 9.769], [1.654, 0.36, 9.77], [1.683, 7.815, 9.77], [1.665, 15.27, 9.78], [4.21, 5.578, 11.23], [4.201, 13.04, 11.224], [4.154, 20.505, 11.224], [0.811, 1.873, 11.231], [0.865, 9.319, 11.225], [0.819, 16.782, 11.223], [4.181, 3.37, 11.207], [4.207, 10.828, 11.204], [4.166, 18.3, 11.213], [0.837, 4.085, 11.208], [0.851, 11.525, 11.215], [0.81, 18.997, 11.206], [0.86, 7.126, 11.232], [0.839, 14.573, 11.262], [0.805, 22.026, 11.234], [4.159, 0.33, 11.23], [4.214, 7.8, 11.232], [4.179, 15.254, 11.259], [3.277, 1.833, 12.535], [3.356, 9.32, 12.556], [3.269, 16.798, 12.533], [3.344, 4.045, 12.632], [3.383, 11.53, 12.65], [3.353, 19.016, 12.667], [3.37, 7.071, 12.621], [3.341, 14.574, 12.702], [3.304, 21.983, 12.715], [1.75, 5.616, 12.534], [1.755, 13.024, 12.532], [1.665, 20.502, 12.558], [1.677, 3.408, 12.629], [1.659, 10.807, 12.672], [1.635, 18.294, 12.649], [1.646, 0.388, 12.627], [1.713, 7.84, 12.719], [1.675, 15.251, 12.708], [5.304, 7.121, 14.486], [6.667, 27.094, 14.797], [3.836, 9.378, 14.925], [5.709, 13.804, 14.668], [7.306, 11.558, 14.691], [4.33, 16.015, 14.671], [6.202, 20.438, 14.926], [7.755, 18.264, 14.69], [4.737, 22.693, 14.493], [8.394, 25.09, 14.799], [6.212, 9.34, 14.108], [7.808, 7.211, 14.532], [4.775, 11.548, 14.254], [6.792, 16.017, 14.645], [8.269, 13.804, 14.641], [5.271, 18.267, 14.267], [7.257, 22.602, 14.532], [3.837, 20.474, 14.098], [5.833, 24.762, 14.116], [4.216, 27.411, 14.135], [7.009, 8.226, 16.61], [3.518, 5.949, 16.552], [5.565, 10.452, 16.582], [7.528, 14.908, 16.649], [4.059, 12.655, 16.593], [5.976, 17.16, 16.594], [8.044, 21.588, 16.614], [4.47, 19.363, 16.582], [6.518, 23.867, 16.548], [5.018, 26.094, 16.616], [4.526, 8.165, 16.685], [6.023, 5.991, 16.657], [8.044, 10.473, 16.739], [5.02, 14.907, 16.654], [6.557, 12.67, 16.686], [3.482, 17.146, 16.686], [5.512, 21.65, 16.688], [7.01, 19.34, 16.739], [4.016, 23.822, 16.659], [7.53, 26.092, 16.711], [5.27, 7.077, 18.656], [6.775, 27.21, 18.656], [3.764, 9.314, 18.656], [5.772, 13.788, 18.656], [7.277, 11.551, 18.656], [4.266, 16.025, 18.656], [6.274, 20.499, 18.656], [7.779, 18.262, 18.656], [4.768, 22.736, 18.656], [8.281, 24.973, 18.656], [6.274, 9.314, 18.656], [7.779, 7.077, 18.656], [4.768, 11.551, 18.656], [6.775, 16.025, 18.656], [8.281, 13.788, 18.656], [5.27, 18.262, 18.656], [7.277, 22.736, 18.656], [3.764, 20.499, 18.656], [5.772, 24.973, 18.656], [4.266, 27.21, 18.656], [7.026, 8.195, 20.649], [3.514, 5.958, 20.649], [5.521, 10.432, 20.649], [7.528, 14.906, 20.649], [4.015, 12.669, 20.649], [6.023, 17.144, 20.649], [8.03, 21.618, 20.649], [4.517, 19.381, 20.649], [6.524, 23.855, 20.649], [5.019, 26.092, 20.649], [4.517, 8.195, 20.649], [6.023, 5.958, 20.649], [8.03, 10.432, 20.649], [5.019, 14.906, 20.649], [6.524, 12.669, 20.649], [3.514, 17.144, 20.649], [5.521, 21.618, 20.649], [7.026, 19.381, 20.649], [4.015, 23.855, 20.649], [7.528, 26.092, 20.649]]}, "structure_relaxed_by_DFT": {"cell_angstrom": [[5.018, 0.0, 0.0], [0.0, 22.371, 0.0], [0.0, 0.0, 26.149]], "elements": ["Re", "Re", "Re", "B", "B", "B", "B", "B", "B", "Re", "Re", "Re", "B", "B", "B", "B", "B", "B", "Re", "Re", "Re", "B", "B", "B", "B", "B", "B", "Re", "Re", "Re", "B", "B", "B", "B", "B", "B", "Re", "Re", "Re", "Re", "Re", "Re", "B", "B", "B", "B", "B", "B", "B", "B", "B", "B", "B", "B", "Re", "Re", "Re", "Re", "Re", "Re", "B", "B", "B", "B", "B", "B", "B", "B", "B", "B", "B", "B", "Re", "Re", "Re", "Re", "Re", "Re", "B", "B", "B", "B", "B", "B", "B", "B", "B", "B", "B", "B", "Re", "Re", "Re", "B", "B", "B", "B", "B", "B", "Re", "Re", "Re", "B", "B", "B", "B", "B", "B", "Al", "Al", "Al", "Al", "Al", "Al", "Al", "Al", "Al", "Al", "Co", "Co", "Co", "Co", "Co", "Co", "Co", "Co", "Co", "Co", "Al", "Al", "Al", "Al", "Al", "Al", "Al", "Al", "Al", "Al", "Co", "Co", "Co", "Co", "Co", "Co", "Co", "Co", "Co", "Co", "Al", "Al", "Al", "Al", "Al", "Al", "Al", "Al", "Al", "Al", "Co", "Co", "Co", "Co", "Co", "Co", "Co", "Co", "Co", "Co", "Al", "Al", "Al", "Al", "Al", "Al", "Al", "Al", "Al", "Al", "Co", "Co", "Co", "Co", "Co", "Co", "Co", "Co", "Co", "Co"], "positions_angstrom": [[0.723, 1.864, 5.593], [0.723, 9.321, 5.593], [0.723, 16.778, 5.593], [0.785, 4.031, 5.5], [0.785, 11.488, 5.5], [0.785, 18.945, 5.5], [0.784, 7.153, 5.502], [0.784, 14.61, 5.502], [0.784, 22.067, 5.502], [4.294, 5.593, 5.593], [4.294, 13.05, 5.593], [4.294, 20.506, 5.593], [4.233, 3.425, 5.503], [4.233, 10.882, 5.503], [4.233, 18.339, 5.503], [4.232, 0.302, 5.501], [4.232, 7.759, 5.501], [4.232, 15.216, 5.501], [3.34, 1.864, 6.836], [3.34, 9.321, 6.836], [3.34, 16.778, 6.836], [3.321, 4.088, 6.856], [3.321, 11.545, 6.856], [3.321, 19.002, 6.856], [3.321, 7.097, 6.856], [3.321, 14.554, 6.856], [3.321, 22.011, 6.856], [1.677, 5.592, 6.836], [1.677, 13.049, 6.836], [1.677, 20.506, 6.836], [1.696, 3.369, 6.855], [1.696, 10.826, 6.855], [1.696, 18.282, 6.855], [1.696, 0.36, 6.855], [1.696, 7.816, 6.855], [1.696, 15.273, 6.855], [4.182, 5.593, 8.323], [4.182, 13.05, 8.323], [4.182, 20.507, 8.323], [0.836, 1.864, 8.323], [0.836, 9.321, 8.323], [0.836, 16.778, 8.323], [4.182, 3.37, 8.323], [4.182, 10.827, 8.323], [4.182, 18.284, 8.323], [0.836, 4.087, 8.323], [0.836, 11.544, 8.323], [0.836, 19.001, 8.323], [0.836, 7.098, 8.323], [0.836, 14.555, 8.323], [0.836, 22.012, 8.323], [4.182, 0.358, 8.323], [4.182, 7.815, 8.323], [4.182, 15.272, 8.323], [1.684, 5.592, 9.743], [1.688, 13.049, 9.752], [1.664, 20.507, 9.75], [3.334, 1.864, 9.743], [3.354, 9.32, 9.75], [3.33, 16.779, 9.752], [1.671, 3.37, 9.763], [1.68, 10.825, 9.765], [1.664, 18.286, 9.764], [3.347, 4.087, 9.763], [3.354, 11.541, 9.764], [3.338, 19.003, 9.765], [3.359, 7.095, 9.766], [3.349, 14.558, 9.778], [3.336, 22.015, 9.768], [1.659, 0.361, 9.766], [1.682, 7.812, 9.768], [1.669, 15.269, 9.778], [4.222, 5.584, 11.234], [4.215, 13.046, 11.206], [4.164, 20.508, 11.239], [0.796, 1.872, 11.234], [0.854, 9.319, 11.24], [0.803, 16.782, 11.206], [4.185, 3.375, 11.209], [4.21, 10.828, 11.205], [4.161, 18.297, 11.228], [0.833, 4.082, 11.208], [0.857, 11.53, 11.229], [0.808, 18.999, 11.205], [0.857, 7.119, 11.232], [0.829, 14.562, 11.248], [0.802, 22.02, 11.215], [4.162, 0.337, 11.231], [4.217, 7.808, 11.215], [4.189, 15.266, 11.248], [3.286, 1.839, 12.543], [3.355, 9.315, 12.555], [3.271, 16.808, 12.551], [3.342, 4.055, 12.651], [3.394, 11.535, 12.66], [3.349, 19.034, 12.682], [3.342, 7.084, 12.585], [3.349, 14.589, 12.693], [3.311, 21.975, 12.725], [1.732, 5.617, 12.542], [1.747, 13.02, 12.552], [1.663, 20.512, 12.555], [1.676, 3.402, 12.65], [1.669, 10.793, 12.683], [1.624, 18.292, 12.659], [1.675, 0.373, 12.587], [1.707, 7.852, 12.726], [1.67, 15.239, 12.69], [5.292, 7.112, 14.462], [6.696, 27.118, 14.803], [3.832, 9.374, 14.909], [5.713, 13.816, 14.67], [7.301, 11.565, 14.682], [4.326, 16.004, 14.667], [6.208, 20.446, 14.909], [7.757, 18.256, 14.682], [4.748, 22.709, 14.461], [8.363, 25.073, 14.805], [6.256, 9.334, 14.185], [7.808, 7.197, 14.511], [4.773, 11.545, 14.32], [6.787, 16.021, 14.623], [8.27, 13.798, 14.623], [5.266, 18.275, 14.322], [7.251, 22.625, 14.511], [3.784, 20.489, 14.182], [5.798, 24.829, 14.188], [4.244, 27.361, 14.19], [7.021, 8.224, 16.59], [3.519, 5.95, 16.547], [5.553, 10.448, 16.577], [7.529, 14.91, 16.627], [4.049, 12.659, 16.589], [5.99, 17.16, 16.589], [8.036, 21.596, 16.59], [4.486, 19.372, 16.577], [6.52, 23.87, 16.547], [5.02, 26.096, 16.59], [4.539, 8.162, 16.658], [6.017, 5.998, 16.637], [8.032, 10.473, 16.706], [5.019, 14.91, 16.638], [6.537, 12.668, 16.658], [3.502, 17.151, 16.658], [5.5, 21.658, 16.658], [7.024, 19.346, 16.706], [4.022, 23.821, 16.637], [7.529, 26.096, 16.697], [5.27, 7.08, 18.639], [6.776, 27.213, 18.639], [3.765, 9.317, 18.639], [5.772, 13.791, 18.639], [7.277, 11.554, 18.639], [4.266, 16.028, 18.639], [6.274, 20.502, 18.639], [7.779, 18.265, 18.639], [4.768, 22.739, 18.639], [8.281, 24.976, 18.639], [6.274, 9.317, 18.639], [7.779, 7.08, 18.639], [4.768, 11.554, 18.639], [6.776, 16.028, 18.639], [8.281, 13.791, 18.639], [5.27, 18.265, 18.639], [7.277, 22.739, 18.639], [3.765, 20.502, 18.639], [5.772, 24.976, 18.639], [4.266, 27.213, 18.639], [7.026, 8.198, 20.632], [3.514, 5.961, 20.632], [5.521, 10.435, 20.632], [7.528, 14.909, 20.632], [4.016, 12.672, 20.632], [6.023, 17.146, 20.632], [8.03, 21.621, 20.632], [4.517, 19.384, 20.632], [6.525, 23.858, 20.632], [5.019, 26.095, 20.632], [4.517, 8.198, 20.632], [6.023, 5.961, 20.632], [8.03, 10.435, 20.632], [5.019, 14.909, 20.632], [6.525, 12.672, 20.632], [3.514, 17.146, 20.632], [5.521, 21.621, 20.632], [7.026, 19.384, 20.632], [4.016, 23.858, 20.632], [7.528, 26.095, 20.632]]}, "run_times": ["search of a film's placings with PET-MAD (188 atoms): 221 s on 16 vCPUs (AMD EPYC).", "r²SCAN+rVV10 relaxation of a slab, 5 runs (80 to 188 atoms): 88 to 688 s each on 16 vCPUs (AMD EPYC)."]}